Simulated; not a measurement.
{"step": "CHCO* → CHC* + O*", "face": "Ir(100)", "about": "Part of a network of reactions for the thermal atomic layer deposition of Ir on itself. The slab was cut from the crystal at rev-vdW-DF2's lattice (a = 3.859 Å), and is 7.7 Å thick, with its lowest 60% of atoms held. In rev-vdW-DF2 its surface energy is 22% above that of the lowest face that was tried, (111). In rev-vdW-DF2's tests of this slab with Cl, CO and an adatom, a finer k-mesh than the energies' moved an energy of adsorption by up to 0.009 eV (0.5%), a wider cell (where the site was the same) by 0.02 eV (0.9%), and more held layers by 0.06 eV (3.3%), where the percentages are of those energies' mean size. This face is as it was cut. A real clean Ir(100) takes on a denser, nearly hexagonal top layer, which many adsorbates undo, and which wasn't calculated.", "method": "Plane-wave PAW DFT in our DFT code. rev-vdW-DF2 made the structures and vibrations, from starts that learned potentials proposed, and r²SCAN+rVV10, optB88-vdW and RPBE are single points on those structures. optB88-vdW is close kin to rev-vdW-DF2, so their agreement shows little, and RPBE has no dispersion, so it binds large fragments too weakly. A star marks what is adsorbed. Each fragment is alone in its cell on a clean face, where a film that grows is crowded and rough. Energies are electronic, with no zero-point energy unless they say so. The slab is Ir80, with its lowest 48 atoms held, in a cell of 1.19 nm² by 25 Å, with a dipole correction. Its k-mesh is 2×2 shifted for structures and 3×3 shifted for energies, which are extrapolated from a Gaussian smearing of 0.2 eV. Each energy had a search for lower electronic states. rev-vdW-DF2's also tested for a magnet, and the other methods have spin only where it found one. Wavenumbers are with the slab held still, so by the reduced mass the stretch of a bond to one of its atoms is too low, by up to about half where that atom is much the lighter. Reactants and products are each at their lowest found, and apart, from runs that aren't among those timed here. Atoms count as bonded within 1.22 times the sum of their covalent radii plus 0.1 Å, and hollows of different stacking aren't told apart.", "search": "The learned potential PET-MAD began 18 scans and 40 guesses with the bonds half made, and refined the lowest, which it also tried at 24 other places. Another learned potential climbed from 32 copies of the lowest tops. DFT tried 2 of the lowest paths, and a lower one may exist. Moves between sites and conformers are taken to be faster than the step. One calculator jumped between all these structures, which is the likely cause of any warning on its trajectory's energy.", "known_errors": ["Against 15 barriers of small molecules on Ru, Rh, Ir and NiAl, derived from measurements (three are those of functionals that match molecular beams, one of them RPBE), the mean absolute error was 0.41 eV (46% of the mean size) in rev-vdW-DF2, 0.50 (55%) in r²SCAN+rVV10, 0.35 (39%) in optB88-vdW and 0.16 (18%) in RPBE. On average rev-vdW-DF2 put the 7 from the gas 0.56 eV (77%) too low, the 5 splittings on the surface 0.29 eV (31%) too low and the 3 recombinations 0.28 eV (22%) too high. In rev-vdW-DF2, 29 differences between them of over 0.2 eV (0.87 on average) were 58% off, and 86% had the right sign. So rev-vdW-DF2 missed our pass mark (0.2 eV and 25%, with differences under 50% off and 85% right in sign). RPBE met it. Trends between faces are barely tested. No measured case had a halogen, a precursor or a large ligand, or was on Mo or a silicide.", "A random 162 steps were searched again on PET-MAD alone, about three times as hard and from another seed. In rev-vdW-DF2 its top was over 0.1 eV lower (about 14% of a typical barrier) in 24, and that much higher in 11. Only 10 of the lower ones were converged saddles that lead to the products, and those were at most 0.5 eV lower.", "As a test of the program alone, VASP made r²SCAN+rVV10 single points on the same structures for 1099 steps of smaller fragments without spin. Its barriers differed from our DFT code's by a mean 0.004 eV (0.6% of their mean size), and by at most 0.03."], "outcome": "The top is a saddle that was converged on DFT's forces, with a negative curvature along its mode. DFT relaxations from its two sides gave the structures before and after it. Those could stop at 0.05 eV/Å, so either may be a shelf and no true minimum.", "top_above_the_reactants_eV": {"rev-vdW-DF2": 1.57, "r²SCAN+rVV10": 1.57, "optB88-vdW": 1.54, "RPBE": 1.78, "range": "0.24 eV, 15% of their mean size (0.03 eV without RPBE)"}, "reaction_energy_eV": {"rev-vdW-DF2": -0.01, "r²SCAN+rVV10": -0.12, "optB88-vdW": 0.01, "RPBE": 0.21, "range": "0.33 eV, of values near zero (0.13 eV without RPBE)", "signs": "differ, but only by RPBE's"}, "rates": {"about": "By transition-state theory, at kT/h over the highest in free energy of the top and the two sides, with no tunnelling, diffusion or count of equivalent paths. Where two fragments meet, a constant is per site, and is to be multiplied by both coverages. The adsorbate's atoms vibrate harmonically on a rigid slab, with imaginary modes and those under 50 cm⁻¹ raised to that, which understates the entropy of what is loosely bound.", "°C": [200, 300, 400], "forward": {"rev-vdW-DF2_zero_point_change_to_the_top_eV": -0.05, "rev-vdW-DF2_prefactor_over_the_top_at_300_°C_per_s": "2.0e+12", "log10_rate_constant_per_s": {"rev-vdW-DF2": [-3.9, -1.0, 1.0], "r²SCAN+rVV10": [-3.8, -1.0, 1.0], "optB88-vdW": [-3.6, -0.8, 1.2], "RPBE": [-6.1, -2.9, -0.6], "range": [2.5, 2.1, 1.8], "range_without_RPBE": [0.3, 0.2, 0.2]}}, "backward": {"rev-vdW-DF2_zero_point_change_to_the_top_eV": -0.01, "rev-vdW-DF2_prefactor_over_the_top_at_300_°C_per_s": "6.0e+12", "log10_rate_constant_per_s": {"rev-vdW-DF2": [-3.9, -1.0, 1.1], "r²SCAN+rVV10": [-5.1, -1.9, 0.3], "optB88-vdW": [-3.4, -0.5, 1.5], "RPBE": [-3.9, -0.9, 1.1], "range": [1.7, 1.4, 1.2], "range_without_RPBE": [1.7, 1.4, 1.2]}}}, "in_rev-vdW-DF2": {"apart": {"CHCO*": "C to 2 Ir; C to 1 Ir", "CHC*": "C to 2 Ir (×2)", "O*": "O to 2 Ir"}, "along_the_path": {"before": {"eV_against_the_top_on_the_structures_mesh": -1.56, "parting_C3–O4_Å": 1.21, "bonded": "C to 2 Ir; C to 1 Ir"}, "top": {"eV_against_the_top_on_the_structures_mesh": 0.0, "parting_C3–O4_Å": 1.89, "bonded": "C to 1 Ir; C to 2 Ir; O to 2 Ir"}, "after": {"eV_against_the_top_on_the_structures_mesh": -1.53, "parting_C3–O4_Å": 4.14, "bonded": "C to 2 Ir (×2); O to 2 Ir"}}, "at_the_top": {"bonds_to_the_slab_Å": {"C1–Ir(s)": [1.95], "C3–Ir(s)": [1.95, 2.15], "O4–Ir(s)": [2.01, 2.02]}, "own_bonds_Å": {"C1–H2": 1.09, "C1–C3": 1.35}, "bader_charge_e": -0.87, "bader_charges_e": {"C1": -0.16, "H2": 0.14, "C3": -0.12, "O4": -0.73}, "work_function_eV": {"clean": 5.81, "with_it": 5.51}, "d_band_centre_of_the_bonded_atoms_when_clean_eV": -2.02, "largest_move_of_a_slab_atom_Å": 0.22, "wavenumbers_cm-1": "459i 184 282 352 411 449 524 554 608 886 1379 3152", "structure_Å": "C1 0.00 0.00 2.05; H2 0.47 0.10 3.02; C3 -1.13 -0.45 1.46; O4 -1.03 -2.34 1.45; Ir(s) 0.50 0.08 0.16; Ir(s) -2.45 0.02 0.10; Ir(s) -2.44 -2.73 0.07; Ir(s) 0.40 -2.74 0.09"}}, "run_times": ["a search for a fragment's poses with the learned potential PET-MAD (84 atoms): 911 s on 16 vCPUs (Intel Xeon).", "a search for a step's saddles with the learned potential PET-MAD (84 atoms): 402 s on 16 vCPUs (Intel Xeon).", "rev-vdW-DF2 search for a saddle and its ends in our DFT code, with the learned potential PET-MAD choosing the steps (84 atoms): 1,686 s on 16 vCPUs (AMD EPYC).", "rev-vdW-DF2 relaxation of a slab in our DFT code (80 atoms): 58 s on 16 vCPUs (Intel Xeon).", "rev-vdW-DF2 single point on a slab in our DFT code, with a search for lower electronic states, 3 runs (80 to 84 atoms): 29 to 1,544 s each on 16 vCPUs (AMD EPYC, Intel Xeon).", "r²SCAN+rVV10 single point on a slab in our DFT code, with a search for lower electronic states, 2 runs (80 to 84 atoms): 193 to 220 s each on 16 vCPUs (AMD EPYC).", "optB88-vdW single point on a slab in our DFT code, with a search for lower electronic states, 2 runs (80 to 84 atoms): 49 to 140 s each on 16 vCPUs (AMD EPYC).", "RPBE single point on a slab in our DFT code, with a search for lower electronic states, 2 runs (80 to 84 atoms): 56 to 98 s each on 16 vCPUs (AMD EPYC).", "searches for saddles and their ends with a learned potential, and not DFT (84 atoms): 18 s on one shared H100.", "rev-vdW-DF2 force constants of an adsorbate by finite differences in our DFT code (84 atoms): 663 s on 16 vCPUs (AMD EPYC)."]}